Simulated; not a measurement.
{"formula": "Zn2Ga2Al3", "space_group": "C2/m", "property": "optical response and colour of a metal", "method": {"name": "r²SCAN", "program": "dft", "known_error": "In our tests on 21 metals, its reflectance near 633 nm missed the measured one by 4 percentage points in the median, but by 19 to 28 in copper, TiN and AuAl₂, and in an earlier test by 38 in VN."}, "notes": ["The spectrum is that of independent particles, without local fields or spin–orbit coupling. The free electrons' damping isn't calculated, but taken as 0.1 eV. The transitions between bands are smeared by 0.1 eV, and their lifetimes, which would smooth peaks and dips, are left out.", "A reflectance is a flat surface's at normal incidence, and the colour is that of its mirror reflection in daylight. They and ε are means over polarisations. The film is free-standing and has that mean ε, and the sunlight is AM1.5G. The sphere is far smaller than the wavelength, and a value for a range is a mean over photon energy.", "The lowest plasmon is taken as the first energy at which ε₁ rises through zero with an ε₂ under 2, or under 5 if that zero is sharp. The strongest peak of energy loss can lie far higher. Over 8 eV ε₁ often grazes zero, so the plasmon can be many eV wide, and another zero could have counted. Its energy hasn't been tested against measurement."], "values": {"unscreened_plasma_energy_of_free_electrons_eV": 10.74, "least_unscreened_plasma_energy_over_polarisations_eV": 10.29, "polarisation_of_plasmon_and_onset": "in the direction in which the crystal conducts best", "lowest_plasmon_eV": 14.61, "interband_onset_eV": null, "reflectance_percent": {"450 nm": 90, "550 nm": 89, "633 nm": 87, "650 nm": 87}, "permittivity_at_633_nm": {"ε1": -52, "ε2": 31}, "interband_ε2": {"0.5 eV": 148, "0.75 eV": 93, "1 eV": 53, "1.25 eV": 38, "1.5 eV": 42, "2 eV": 28, "3 eV": 7.3, "5 eV": 1.3}, "plasmonic_quality_−ε1/ε2_at_633_nm": 1.7, "colour_CIELAB": {"L*": 95, "a*": 0, "b*": -1, "C*": 1}, "sunlight_absorbed_by_an_opaque_piece_percent": 10, "daylight_through_a_10_nm_film_percent": 8, "width_of_hyperbolic_range_eV": 0.0, "absorption_of_a_small_sphere_in_water_um2_per_um3": {"400 to 700 nm": 2.9, "700 to 1350 nm": 0.98}, "mean_interband_ε2_from_800_to_2500_nm": 67}, "structure": {"cell": {"a": 12.332, "b": 2.842, "c": 6.809, "beta": 111.07}, "sites": [["Zn", "4i", 0.4237, 0, 0.2736], ["Ga", "4i", 0.1353, 0, 0.4275], ["Al", "2a", 0, 0, 0], ["Al", "4i", 0.284, 0, 0.8515]], "relaxed_in": "r²SCAN", "starting_structure": "a calculated one from the Alexandria database"}, "ground_state": {"method": "r²SCAN", "program": "dft", "energy_above_hull_meV_per_atom": 69, "magnetic_order": "none"}, "notes_on_the_results": {"notes": ["The free electrons' plasma energy is 10.74 eV (11.5 perpendicular to the ab plane, 10.4 along b and 10.3 along a). The plasmon is given for light polarised in the direction in which the crystal conducts best. With the transitions between bands, the lowest plasmon lies at 14.61 eV, where that polarisation's ε₁ rises through zero and ε₂, with the free electrons' part, is 0.25.", "For light polarised in the direction in which the crystal conducts best, the ε₂ of the transitions between bands is already over 1 at 0.3 eV, the lowest energy that is looked at, so no onset is given. A clear window, in which it stays under 1 just above the plasmon, is looked for only where the plasmon lies under 5 eV.", "At 633 nm, depending on the polarisation, the reflectance runs from 85 to 89%, a contrast of 4 points.", "The absorption of a small sphere of it in water has no strong, clear peak between 0.5 and 5 eV, but rises to 24 μm² per μm³ by 5 eV. The sphere's plasmon needs ε₁ near −3.5 and a small ε₂."]}, "run_times": {"this_property": ["r²SCAN single point with independent-particle optics (7 atoms, 525 k-points, 67 bands, k·p interpolation between the k-points): 1.7 min on 4 vCPUs (AMD EPYC)."]}}